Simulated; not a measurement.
{"material": "amorphous Ti₄₄Si₃₃Ta₂₃ oxide", "nominal_atomic_percent": {"O": 67.9, "Si": 10.59, "Ta": 7.38, "Ti": 14.13}, "how_its_cells_were_made": "The learned potential PET-MAD-S 1.6 cooled 6 melts of about 100 atoms (starting temperature 3600 to 4300 K) at 80 to 94 K/ps, with its pressure corrected to DFT's, to 45% of their starting temperature, and then to 300 K in a few ps. VASP, in r²SCAN+rVV10 without spin, then relaxed each glass's atoms and volume at 0 K. Springs kept the hot anions from pairing. So fast a quench leaves more disorder than a real glass has, and the composition may really crystallise or unmix.", "cell": "Number 1 of 6. One cell's values scatter about the glass's.", "atoms_in_the_cell": {"O": 70, "Si": 11, "Ta": 8, "Ti": 14}, "structure": {"method": "A learned potential's quench, last relaxed in r²SCAN+rVV10 by our DFT code.", "cubic_cell_side_angstrom": 11.108, "positions_angstrom": {"O": [[5.29, 9.42, 2.67], [5.13, 0.15, 4.63], [7.39, 6.96, 8.9], [2.59, 1.92, 0.9], [7.79, 10.53, 2.08], [9.39, 7.94, 10.93], [9.27, 8.23, 7.49], [9.31, 1.96, 5.64], [5.34, 1.02, 1.62], [1.0, 7.75, 0.23], [3.62, 11.02, 9.23], [9.65, 1.5, 8.0], [6.72, 8.72, 7.18], [8.11, 4.28, 4.06], [3.12, 5.68, 9.93], [0.83, 1.95, 6.21], [6.24, 0.73, 9.43], [2.49, 0.06, 4.93], [5.1, 8.79, 9.1], [10.73, 9.85, 9.34], [2.66, 8.53, 9.63], [1.61, 10.66, 1.22], [6.33, 5.28, 10.85], [7.77, 0.19, 7.05], [7.1, 9.85, 4.6], [5.51, 4.89, 8.46], [10.34, 3.42, 3.46], [10.97, 7.62, 2.26], [4.88, 7.2, 1.16], [7.49, 3.06, 8.73], [4.61, 9.68, 6.6], [9.29, 5.0, 8.75], [4.25, 2.81, 9.47], [2.15, 5.89, 6.13], [5.47, 1.12, 6.9], [1.71, 9.7, 7.14], [3.91, 2.36, 3.58], [8.01, 9.57, 9.42], [2.86, 8.41, 2.16], [3.2, 7.99, 4.99], [10.92, 4.52, 6.18], [6.04, 3.57, 5.57], [9.04, 6.87, 4.23], [0.35, 8.2, 5.75], [1.75, 3.88, 4.48], [0.66, 7.38, 8.4], [9.5, 5.51, 1.67], [8.62, 2.29, 1.75], [4.49, 3.91, 0.86], [10.3, 10.53, 6.49], [9.35, 9.18, 3.66], [9.72, 0.63, 3.44], [3.45, 2.41, 6.04], [0.27, 5.97, 4.13], [6.08, 5.14, 2.84], [4.28, 9.66, 0.31], [1.28, 1.48, 3.06], [4.35, 7.1, 7.15], [9.68, 3.42, 10.72], [6.94, 1.61, 3.91], [10.16, 10.07, 1.27], [0.16, 5.55, 10.46], [4.53, 5.58, 5.02], [7.43, 7.49, 2.06], [8.86, 0.89, 10.58], [6.54, 7.18, 4.78], [0.3, 3.49, 8.68], [11.06, 1.58, 0.78], [0.89, 9.33, 3.67], [7.49, 5.4, 6.53]], "Si": [[9.33, 10.44, 2.61], [10.46, 4.36, 9.67], [1.3, 1.12, 1.49], [1.04, 5.08, 5.27], [7.91, 8.37, 8.32], [4.35, 8.67, 1.59], [9.29, 0.64, 6.61], [5.11, 8.46, 7.53], [3.88, 9.55, 9.87], [9.55, 2.06, 0.46], [3.58, 6.6, 5.79]], "Ta": [[6.21, 0.02, 2.95], [2.01, 9.42, 5.3], [7.41, 5.13, 8.31], [2.03, 2.0, 4.73], [4.61, 4.57, 10.1], [6.45, 5.26, 4.73], [11.05, 8.99, 7.63], [5.08, 2.06, 5.22]], "Ti": [[6.23, 10.48, 6.08], [4.73, 1.23, 8.68], [8.87, 2.3, 3.63], [10.66, 7.84, 4.11], [1.22, 8.98, 1.77], [10.43, 6.76, 0.66], [9.44, 9.77, 10.58], [6.33, 6.16, 1.37], [7.65, 8.12, 3.74], [9.67, 5.08, 3.42], [4.11, 2.39, 1.7], [1.72, 7.0, 9.81], [10.73, 2.93, 7.06], [7.91, 1.39, 8.96]]}}, "density": {"method": "The volume that VASP's r²SCAN+rVV10 gave after the learned potential's quench.", "known_error": "It was 4% from the measured density (root mean square) in 45 oxide glasses and dense films.", "g_per_cm3": 4.3}, "thermal_conductivity": {"method": "Calculated by the harmonic theory of Allen and Feldman, in r²SCAN+rVV10 without spin, by our plane-wave PAW DFT code. That relaxed the cell's atoms again at its volume, to 0.003 eV/Å, and found its force constants by perturbation theory, at 500 eV and Γ. They were interpolated to 4×4×4 wavevectors, with the long-ranged forces of the Born charges. A mode's diffusivity sums its couplings to the others by the heat flux, and we gave that sum's delta function a Gaussian's standard deviation of 1.2 meV, which is four spacings of the lower half of the modes. The modes have Bose–Einstein statistics, and the structure is frozen at every temperature. Anharmonicity, the long free paths of sound waves, any electrons' heat and a film's interfaces are left out.", "known_error": "It usually reads low, and it failed its check on films. For about 55 bulk oxide glasses at room temperature, it gave a median 0.8 of the measured value, and 0.65 to 1.1 for eight in ten. About a quarter of those were measured as diffusivities, which we multiplied by our own heat capacities. For 19 oxide and nitride films the median was 0.8 too, but that range was 0.5 to 1.6, and it predicted the changes between one laboratory's films no better than assuming none. In–Zn and In–Ga–Zn oxides read 0.45 to 0.75, and no oxide of Hf or Zr could be checked. Other temperatures are nearly unchecked, and the cold values can be much lower still, as Si₃N₄'s was at 100 K.", "cautions": ["Some of these results are doubtful; see the notes after them."], "at_300_k_w_per_m_k": 0.783, "along_x_y_and_z_at_300_k_w_per_m_k": [0.742, 0.84, 0.766], "by_temperature_w_per_m_k": {"100 K": 0.373, "150 K": 0.526, "200 K": 0.638, "250 K": 0.72, "300 K": 0.783, "400 K": 0.868, "500 K": 0.919, "600 K": 0.952}, "notes_on_the_results": {"cautions": ["In this cell, some interpolated modes away from Γ are imaginary, and are left out."]}}, "dielectric_response": {"method": "Perturbation theory in r²SCAN+rVV10 by our DFT code, on a shifted 2×2×2 mesh, with the ions' part from the harmonic modes at Γ. One soft mode can dominate that part in a cell.", "known_error": "These weren't themselves checked against measurements. In 356 oxide cells both constants were a median 2% above those of a method in VASP, whose static constant erred by about 25% against measured oxides. That one was 1.6 to 1.8 times too high for five of nine films with much La or Zr, and only 0.4 to 0.6 of the four highest measured constants, those of Nb₂O₅, SrTa₂O₆, LaLuO₃ and a bismuth borate.", "electronic_dielectric_constant": 3.78, "static_dielectric_constant": 12.8, "mean_born_charges_e": {"O": -2.23, "Si": 3.83, "Ta": 6.13, "Ti": 4.64}}, "run_times": ["r²SCAN+rVV10 relaxation, perturbation theory with a field and Allen–Feldman sums in our DFT code (103 atoms): 525 s on 16 vCPUs (AMD EPYC)."]}